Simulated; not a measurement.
{"material": "amorphous SiO₂/largely crystalline HfO₂ with an oxide layer of P", "family": "dipole layers between amorphous silica and largely crystalline hafnia", "design": {"dopant": "P", "codopant": null, "share": 50}, "added_cations_1e14_per_cm2": {"P": 7.26}, "method": "Learned potentials made this structure. NEP89 quenched the two films, and PET-MAD relaxed them, and then, with every mass set to 25 u, melted the middle of the stack at 5000 K, held it at 3200 K for 4.5 ps, cooled it to 1400 K in 9 ps and then to 100 K, and relaxed it. r²SCAN at 500 eV (PAW, Γ point, dipole correction) then relaxed it for up to 12 steps, towards 0.12 eV/Å. Atoms tagged 0 stayed where the potentials put them, and those tagged 2 moved as one body. The undoped stacks' and crystalline oxides' values were calculated beforehand in the DFT code, with the same PAW files. A threshold shift is the vacuum step of a blank, which is the same stack with a layer of HfO₂, less this stack's. In trials with P alone, no chain of bonds joined the silica to the hafnia in 3 of 16 cells. The shift of such a cell is that of two separate faces with the oxide between them, and not of a bonded gate stack.", "check_against_measurements": "This method missed its check: for six elements, differences between mean shifts were 0.32 V off, where 0.25 was allowed and predicting no change gives 0.44. That supports a large change's direction, and not its size. The other quantities are unchecked. No measured shift was compared for P.", "limits": "There is no silicon channel, gate metal or fixed charge, and the layer was put at the interface by hand. The potentials have no explicit long-range electrostatics. PET-MAD's energies favour large dipoles more than r²SCAN's do, so it probably exaggerates differences between layers. The slab's free faces can set its gap. The melt's height is fixed by an assumed volume for each oxide, which the added thickness mostly repeats.", "note": "This is one small glass. Its step scatters from glass to glass by 0.6 to 1.2 V, depending on the layer, so only the mean of many is a prediction. A state's shares are as the DFT code divides it among the atoms, and another division would give other shares.", "zero_of_the_shifts": "The blank only adds HfO₂ to HfO₂, which should shift nothing, yet its vacuum step lies 0.26 ± 0.05 V from that of the stack with no layer, for an unknown cause. So the zero of these shifts is unsure by about that much, and those from the blank were mostly more negative than the measured ones.", "threshold_shift_of_all_cells_V": {"mean": -0.386, "standard_error": 0.126, "cells": 123, "mean_from_the_stack_with_no_layer": -0.117}, "r2SCAN": {"vacuum_step_hafnia_less_silica_eV": -0.116, "slab_gap_eV": 4.284, "highest_filled_state_shares": {"O": 0.95, "Si": 0.0, "Hf": 0.02, "P": 0.03}, "lowest_empty_state_shares": {"O": 0.74, "Si": 0.26, "Hf": 0.0, "P": 0.0}, "threshold_shift_V": -1.58, "largest_force_left_eV_per_angstrom": 0.222, "dopants": {"P": {"effective_coordination_number": 3.84, "oxygen_bond_angstrom": 1.533, "share_of_its_oxygens_on_Si": 0.21, "share_of_its_oxygens_on_Hf": 0.59}}, "Si_O_Si_bridges": 45, "oxygens_on_one_Si": 6, "O_O_bonds": 0}, "structure_from_the_learned_potentials": {"cell_angstrom": [10.5, 10.5, 30.0], "elements": "O O O O O Si Si O O O O O O O Si O O Si O O O Si Si Si Si O O Si O O O Si O Si O O O O O O O Si O O O Si O Si O O Si Si O O Si O Si O O Si Si O O O Si O Si O O Si O Si O O O O Hf Hf O Hf Hf O O O O O O O O Hf O O Hf Hf O Hf O Hf Hf O O O Hf O Hf Hf O Hf O Hf O O O O Hf O Hf Hf O Hf O Hf O Hf O O O O O O O O O O O O O O O Hf Hf Hf O O P O P O O O O P P O O P O O O O O O P O O O O P O P O O", "tags": "0001000011000001111000010111010011111001001001101011111011010011100111102112122122111112222121222111112112221121221212221112111222121122212121121111111111111111111111111111", "positions_angstrom": [[8.595, 2.858, 5.082], [7.49, 2.323, 7.392], [4.572, 2.184, 7.676], [2.758, 6.794, 12.029], [8.938, 7.068, 8.333], [7.246, 3.088, 5.983], [4.482, 1.883, 6.087], [7.182, 4.684, 6.265], [6.623, 4.122, 11.028], [3.426, 0.568, 9.528], [0.291, 10.341, 7.746], [3.583, 8.041, 5.63], [9.866, 8.601, 6.04], [5.073, 6.066, 6.194], [10.054, 2.414, 5.684], [0.843, 0.051, 13.998], [10.249, 5.672, 18.474], [4.223, 1.926, 9.254], [3.144, 2.843, 10.06], [5.875, 2.416, 5.403], [7.478, 7.368, 6.232], [3.532, 6.531, 6.234], [8.811, 2.454, 8.314], [3.4, 8.267, 11.79], [6.568, 6.095, 6.768], [8.692, 3.659, 9.336], [2.947, 8.599, 10.272], [2.988, 2.871, 11.69], [2.935, 6.519, 7.754], [3.529, 5.309, 9.857], [10.207, 0.818, 5.346], [3.209, 9.513, 6.217], [2.18, 4.24, 11.98], [8.845, 10.028, 11.654], [9.175, 1.078, 12.14], [8.964, 3.532, 11.995], [8.993, 1.15, 9.204], [2.65, 5.409, 5.42], [6.499, 6.269, 8.389], [5.608, 1.934, 10.128], [4.184, 0.282, 5.842], [2.167, 3.931, 5.961], [1.211, 5.635, 9.841], [8.343, 9.506, 7.859], [10.048, 2.59, 7.294], [7.757, 6.692, 9.378], [4.503, 2.962, 12.289], [9.527, 10.202, 8.756], [8.48, 5.804, 10.522], [0.786, 3.398, 5.258], [2.407, 5.549, 11.039], [2.303, 0.31, 13.368], [9.647, 9.58, 10.282], [5.354, 9.404, 9.491], [10.251, 9.384, 14.255], [2.064, 4.099, 7.596], [3.75, 9.541, 9.259], [2.807, 9.402, 12.767], [1.741, 9.798, 5.622], [8.212, 4.259, 10.74], [8.673, 8.107, 7.064], [3.147, 9.31, 7.82], [9.412, 9.128, 12.884], [5.034, 8.376, 11.866], [6.163, 8.923, 10.822], [3.262, 2.797, 5.556], [2.335, 5.307, 8.666], [7.175, 7.817, 10.324], [3.122, 9.776, 16.534], [5.887, 2.766, 11.503], [7.216, 9.975, 11.496], [0.245, 10.005, 6.156], [3.967, 2.738, 24.852], [5.067, 2.823, 21.172], [5.703, 4.843, 19.502], [1.526, 2.737, 24.912], [9.306, 1.227, 20.791], [2.675, 4.487, 24.486], [9.175, 7.986, 22.898], [1.177, 9.917, 19.388], [0.087, 6.236, 23.388], [9.216, 9.742, 24.848], [2.819, 6.359, 20.475], [2.246, 4.521, 18.976], [2.231, 1.665, 16.604], [2.569, 9.638, 20.948], [0.333, 1.27, 19.43], [9.215, 2.741, 24.85], [6.774, 2.739, 24.905], [2.674, 0.986, 24.486], [6.455, 0.989, 23.087], [10.188, 6.116, 21.277], [7.921, 4.488, 24.479], [3.65, 4.354, 20.561], [1.526, 9.735, 24.911], [0.088, 2.738, 23.382], [9.178, 0.995, 22.894], [1.825, 2.52, 18.528], [3.85, 0.934, 20.688], [5.129, 9.664, 21.196], [6.5, 2.798, 17.496], [10.383, 2.919, 21.278], [2.674, 7.985, 24.488], [4.707, 3.726, 15.873], [8.926, 3.273, 17.098], [5.336, 6.239, 23.378], [6.451, 4.489, 23.088], [7.922, 7.988, 24.48], [7.769, 9.086, 20.651], [6.575, 2.648, 19.661], [3.927, 0.989, 22.9], [0.533, 7.955, 19.515], [6.775, 6.239, 24.903], [3.968, 9.741, 24.857], [9.312, 7.897, 20.669], [3.926, 7.993, 22.901], [3.852, 8.114, 20.78], [7.924, 0.989, 24.477], [1.203, 0.988, 23.096], [0.09, 9.736, 23.381], [8.481, 3.573, 19.024], [9.121, 4.404, 20.809], [2.617, 2.646, 20.608], [5.337, 2.738, 23.379], [0.553, 8.037, 14.713], [3.345, 0.735, 14.569], [0.27, 3.236, 17.474], [1.201, 4.489, 23.1], [1.528, 6.236, 24.918], [3.97, 6.239, 24.854], [10.29, 9.819, 21.106], [6.775, 9.739, 24.906], [5.749, 7.469, 19.501], [4.167, 7.431, 16.53], [9.172, 4.494, 22.895], [3.924, 4.492, 22.898], [9.216, 6.238, 24.859], [7.87, 0.985, 19.464], [1.203, 7.983, 23.099], [6.674, 9.798, 19.203], [5.336, 9.739, 23.382], [1.653, 6.444, 18.704], [2.75, 0.657, 18.967], [6.452, 7.99, 23.089], [9.076, 6.364, 17.723], [7.905, 9.642, 17.541], [9.143, 10.283, 16.931], [5.466, 0.951, 19.496], [7.806, 2.84, 21.267], [5.114, 9.372, 17.935], [2.287, 1.547, 12.322], [8.489, 2.295, 12.866], [5.016, 2.88, 17.017], [4.169, 2.998, 18.319], [0.135, 5.525, 14.97], [3.955, 8.607, 17.356], [8.426, 7.278, 18.73], [6.958, 2.082, 12.537], [8.266, 5.29, 17.02], [8.933, 1.285, 16.857], [1.541, 6.811, 16.693], [2.968, 8.309, 18.611], [3.332, 0.773, 16.122], [9.216, 9.814, 15.422], [5.118, 6.199, 21.353], [7.574, 6.033, 20.742], [8.77, 2.465, 14.292], [6.158, 6.162, 20.179], [10.445, 9.877, 17.615], [0.408, 6.781, 15.66], [4.729, 1.266, 16.569], [9.644, 7.281, 16.569]]}, "structure_after_r2SCAN": {"cell_angstrom": [10.5, 10.5, 30.0], "elements": "O O O O O Si Si O O O O O O O Si O O Si O O O Si Si Si Si O O Si O O O Si O Si O O O O O O O Si O O O Si O Si O O Si Si O O Si O Si O O Si Si O O O Si O Si O O Si O Si O O O O Hf Hf O Hf Hf O O O O O O O O Hf O O Hf Hf O Hf O Hf Hf O O O Hf O Hf Hf O Hf O Hf O O O O Hf O Hf Hf O Hf O Hf O Hf O O O O O O O O O O O O O O O Hf Hf Hf O O P O P O O O O P P O O P O O O O O O P O O O O P O P O O", "tags": "0001000011000001111000010111010011111001001001101011111011010011100111102112122122111112222121222111112112221121221212221112111222121122212121121111111111111111111111111111", "positions_angstrom": [[8.595, 2.858, 5.082], [7.49, 2.323, 7.392], [4.572, 2.184, 7.676], [2.763, 6.701, 12.011], [8.938, 7.068, 8.333], [7.246, 3.088, 5.983], [4.482, 1.883, 6.087], [7.182, 4.684, 6.265], [6.6, 4.142, 11.105], [3.591, 0.467, 9.605], [0.291, 10.341, 7.746], [3.583, 8.041, 5.63], [9.866, 8.601, 6.04], [5.073, 6.066, 6.194], [10.054, 2.414, 5.684], [0.748, -0.084, 13.855], [10.21, 5.256, 17.959], [4.247, 1.882, 9.246], [3.092, 2.755, 9.978], [5.875, 2.416, 5.403], [7.478, 7.368, 6.232], [3.532, 6.531, 6.234], [8.811, 2.454, 8.314], [3.382, 8.165, 11.717], [6.568, 6.095, 6.768], [8.619, 3.638, 9.34], [3.004, 8.436, 10.169], [2.902, 2.785, 11.605], [2.935, 6.519, 7.754], [3.509, 5.232, 9.854], [10.207, 0.818, 5.346], [3.209, 9.513, 6.217], [2.102, 4.15, 11.912], [8.809, 9.949, 11.601], [9.098, 0.969, 12.229], [8.933, 3.415, 11.973], [8.998, 1.151, 9.201], [2.65, 5.409, 5.42], [6.499, 6.269, 8.389], [5.638, 1.995, 10.091], [4.184, 0.282, 5.842], [2.167, 3.931, 5.961], [1.198, 5.637, 9.818], [8.343, 9.506, 7.859], [10.048, 2.59, 7.294], [7.776, 6.648, 9.389], [4.412, 2.88, 12.229], [9.527, 10.202, 8.756], [8.531, 5.75, 10.511], [0.786, 3.398, 5.258], [2.367, 5.48, 11.028], [2.177, 0.209, 13.171], [9.658, 9.57, 10.244], [5.417, 9.228, 9.404], [10.251, 9.143, 14.036], [2.064, 4.099, 7.596], [3.818, 9.441, 9.236], [2.656, 9.315, 12.548], [1.741, 9.798, 5.622], [8.184, 4.229, 10.765], [8.673, 8.107, 7.064], [3.147, 9.31, 7.82], [9.425, 8.912, 12.66], [5.005, 8.355, 11.84], [6.161, 8.837, 10.8], [3.262, 2.797, 5.556], [2.335, 5.307, 8.666], [7.199, 7.713, 10.405], [3.008, 9.55, 16.155], [5.835, 2.774, 11.503], [7.188, 9.946, 11.414], [0.245, 10.005, 6.156], [3.888, 2.328, 24.383], [4.981, 2.446, 20.723], [5.783, 4.509, 19.043], [1.446, 2.327, 24.444], [9.152, 0.798, 20.345], [2.595, 4.077, 24.018], [9.095, 7.576, 22.429], [1.069, 9.508, 18.985], [0.007, 5.826, 22.919], [9.136, 9.332, 24.38], [2.793, 5.952, 19.962], [2.129, 4.103, 18.505], [2.153, 1.448, 16.268], [2.524, 9.221, 20.474], [0.171, 0.842, 18.995], [9.135, 2.331, 24.382], [6.694, 2.329, 24.436], [2.594, 0.576, 24.017], [6.375, 0.579, 22.618], [10.147, 5.688, 20.795], [7.841, 4.078, 24.011], [3.596, 3.931, 20.036], [1.446, 9.325, 24.442], [0.009, 2.328, 22.913], [9.098, 0.585, 22.426], [1.569, 2.139, 18.165], [3.74, 0.558, 20.238], [5.086, 9.253, 20.706], [6.467, 2.491, 17.022], [10.281, 2.5, 20.793], [2.594, 7.575, 24.019], [4.556, 3.475, 15.57], [8.757, 2.869, 16.601], [5.257, 5.829, 22.909], [6.371, 4.079, 22.62], [7.842, 7.578, 24.011], [7.775, 8.761, 20.196], [6.48, 2.289, 19.207], [3.847, 0.579, 22.432], [0.474, 7.538, 19.064], [6.695, 5.829, 24.435], [3.888, 9.331, 24.389], [9.235, 7.464, 20.204], [3.846, 7.583, 22.432], [3.797, 7.701, 20.314], [7.844, 0.579, 24.009], [1.123, 0.578, 22.628], [0.01, 9.326, 22.913], [8.373, 3.224, 18.575], [9.038, 3.994, 20.35], [2.52, 2.27, 20.182], [5.257, 2.328, 22.91], [0.649, 7.862, 14.442], [3.317, 0.599, 14.27], [0.097, 2.829, 17.02], [1.121, 4.079, 22.632], [1.448, 5.826, 24.45], [3.89, 5.829, 24.386], [10.245, 9.404, 20.669], [6.696, 9.329, 24.437], [5.726, 7.123, 19.063], [4.095, 7.27, 15.861], [9.092, 4.085, 22.427], [3.844, 4.083, 22.429], [9.136, 5.828, 24.391], [7.726, 0.609, 19.011], [1.123, 7.573, 22.63], [6.526, 9.416, 18.841], [5.256, 9.33, 22.914], [1.58, 6.038, 18.234], [2.603, 0.308, 18.541], [6.373, 7.58, 22.62], [9.041, 5.946, 17.215], [7.757, 9.19, 17.174], [8.986, 9.868, 16.609], [5.337, 0.586, 19.053], [7.708, 2.437, 20.819], [5.008, 9.021, 17.505], [2.136, 1.464, 12.151], [8.411, 2.224, 12.859], [4.962, 2.622, 16.675], [4.266, 2.753, 18.062], [0.176, 5.371, 14.247], [3.865, 8.3, 16.855], [8.379, 6.83, 18.24], [6.888, 2.039, 12.532], [8.222, 4.909, 16.476], [8.775, 0.862, 16.544], [1.537, 6.327, 16.213], [2.902, 7.884, 18.08], [3.258, 0.547, 15.82], [9.081, 9.439, 15.094], [5.067, 5.81, 20.878], [7.548, 5.747, 20.367], [8.656, 2.457, 14.293], [6.149, 5.82, 19.746], [10.301, 9.445, 17.256], [0.432, 6.467, 15.168], [4.65, 1.013, 16.29], [9.642, 6.87, 16.077]]}, "run_times": ["melt and quench of 2 cells with the learned potential PET-MAD, 64 runs (172 atoms): 2,562 to 6,478 s each on 4 vCPUs (AMD EPYC, Intel Xeon).", "r²SCAN relaxation, 127 runs (172 atoms): 106 to 929 s each on 16 vCPUs (AMD EPYC, Intel Xeon).", "HSE06 single point, 4 runs (172 atoms): 365 to 768 s each on 16 vCPUs (AMD EPYC, Intel Xeon)."]}